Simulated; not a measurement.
{"what": "Modifying a surface, as before an etch: O replaced by 2 F, on a rearranged form of amorphous SiO₂ with F", "coverage": "6 exchanges in the cell, which is 4.1 per nm²", "series": "The coverage changes, through 1, 2, 3, 4 and 6 in the cell.", "method": "Plane-wave PAW DFT in our DFT code, with a smooth cutoff centred on 570 eV, a Γ-centred 2×2 mesh, a dipole correction, and Gaussian smearing of 0.02 eV, extrapolated to zero. Slabs and gases were relaxed in r²SCAN+rVV10. RPBE, rev-vdW-DF2 and HSE06 are single points on the r²SCAN+rVV10 structures and lattice, and of those only rev-vdW-DF2 has dispersion. The cell keeps the untreated lattice, so a modified layer can be strained. Energies have no zero-point, thermal or spin–orbit terms, and none is a barrier. Each slab's energy had a search for lower electronic states, spin-polarised ones included (a lighter one in HSE06). Each gas is the lowest of a few shapes, in each functional's own lowest spin, which needn't be the measured ground state.", "starting_surface": "F₆H₆O₅₄Si₂₉, over 145.1 Å². The slab was cut from a glass that the learned potential PET-MAD-S 1.6 quenched from the melt, and that r²SCAN+rVV10 relaxed to zero stress. Its lower part is held, and the cut bonds there are capped with H or OH. That potential chose which silanols to condense, and annealed the top, and r²SCAN+rVV10 then chose among several forms. F took the place of every silanol's OH, and one Si bears two. This is one patch of 1.5 nm² of one glass, whose sites differ from each other and from other patches'. It has strained small rings, and hollows about 5 Å deep. Its highest filled level lies at its back. All that, and any count in its name, describes the surface as it was first made. A further search with nothing added, on learned potentials and then in DFT, found a rearranged form, which is the start here. Its energy against the first, in eV a cell, is -1.61 in r²SCAN+rVV10, -1.81 in RPBE and -1.60 in rev-vdW-DF2. Back bonds broken: 3 Si–O. New ones: 3 Si–O. Atoms other than H, N, O, S and halogens that lie over 1.2 Å from the first places that they best match: 5 Si (up to 2.1 Å). Its top, from which heights count, lies 0.7 Å above the first form's. A real surface needn't have this form.", "search": "Basin hopping with short anneals, on the learned potentials PET-MAD-XS and PET-MAD-S (1.6), which have no spin, tried 8,727 structures, with the added atoms on the surface, in its bonds and beneath it. From the lowest, 400 more were tried on another learned potential. The lowest from a search that began on the surface as it was first made was a start and a candidate too. The surface's own atoms could move, but none was added or lost beyond the exchange, which fixes only the net composition. A structure didn't count if a molecule had come off, if two like added atoms had bonded, if one lay among the held atoms, or if it stood over 6 Å above the starting top. DFT calculated 22 of them and relaxed 22, with PET-MAD-S choosing the optimiser's steps. The lowest in this cell needn't be the real surface's form, nor one that it can reach.", "known_errors": "This surface's values haven't been checked against measurements. On elemental metals, r²SCAN+rVV10 overbound 14 measured adatoms by a mean 12% of their bonds (0.41 eV), and RPBE erred by 5%. Against nine measured enthalpies of reactions among main-group gases, the bare electronic energies were off by a mean 2% (0.16 eV) in r²SCAN+rVV10, 8% in RPBE, 5% in rev-vdW-DF2 and 2% in HSE06. Against four of tungsten's fluorides, which also lack spin–orbit coupling, r²SCAN+rVV10 overbound by a mean 7% (0.9 eV). Removal energies haven't been checked against measurements, and aren't etch rates. They can jump by several eV between coverages, with how well the hole heals. Of about 1,600 whose remaining atoms another calculation also reached, a fifth were over 10% lower with the rest in its lowest known form. RPBE's removal energies can be far below the others'. In one test each on Si, TiN and HfO₂, relaxing the slabs in RPBE at its own volume raised them by 1, 5 and 19% (up to 0.65 eV), which closed under a fifth of that difference. A second search, twice as hard and from another seed, ended over 0.05 eV a cell above or below the first in 3 of 78 plain overlayers, and in 33 of 76 rebuilt layers. Those 33 differed by a median 3% of the mean reaction energy (0.04 eV), and four by over 10%. On the same structures and one k-point, VASP differed from our DFT code by a mean 0.7% in both 173 reaction energies (0.01 eV) and 100 removal energies (0.03 eV). Lower structures can still have been missed. A rebuilt layer's shift of levels depends on the structure that its search ended in, which all the methods share. In 76 such layers a second search moved it by a mean 22% (0.24 eV) in r²SCAN+rVV10, and by up to 2 eV, with a change of sign. It moved 78 plain overlayers' shifts by a mean 4%, and seven of those by 0.05 to 0.5 eV.", "lowest_structure_in_r²SCAN+rVV10": "Back bonds broken in the cell, besides those of the atoms that were exchanged: 1. Added atoms that lie beneath a neighbour: 0. Atoms other than H, N, O, S and halogens that lie over 1.2 Å from the starting places that they best match: 6 Si (up to 2.5 Å). New bonds among the surface's own atoms: 1 Si–O.", "reaction_energies_eV (negative is downhill)": [{"reaction": "O(surface) + 2 HF(g) → 2 F(surface) + H₂O(g)", "mean_from_the_starting_surface": {"r²SCAN+rVV10": -1.01, "RPBE": -0.85, "rev-vdW-DF2": -0.9, "HSE06": -0.87}, "methods_on_its_sign": "they agree", "mean_from_4_to_6_in_the_cell": {"r²SCAN+rVV10": -0.82, "RPBE": -0.79, "rev-vdW-DF2": -0.73, "HSE06": -0.75}}, {"reaction": "O(surface) + F₂(g) → 2 F(surface) + 1/2 O₂(g)", "mean_from_the_starting_surface": {"r²SCAN+rVV10": -4.15, "RPBE": -3.89, "rev-vdW-DF2": -3.89, "HSE06": -4.07}, "methods_on_its_sign": "they agree"}], "taking_off_an_atom": {"about": "The energy to take one atom of the surface into the gas, alone or with ligands from within 5 Å. PET-MAD-S ranked up to 12 unlike atoms that have enough within that reach, mostly with only their own and the nearest others, and DFT relaxed what the easiest of those left behind. That had no further search, so each value is an upper bound on its reaction's energy in this cell. A lone atom was taken from a modified site. Bonds and moves are net changes, since a like atom can drop into the hole. Only these products were tried.", "from_this_surface": [{"leaves_as": "SiF₄(g)", "its_unpaired_electrons_in_r²SCAN+rVV10": 0, "energy_eV": {"r²SCAN+rVV10": 0.87, "RPBE": 0.38, "rev-vdW-DF2": 0.72, "HSE06": 0.57}, "methods_on_the_sign": "they agree", "bonds_cut": {"Si–O": 2, "Si–F": 2}, "net_bonds_gained_by_the_rest": {"Si–O": 2}, "its_ligands": "It had 2 of its 4 ligands, and took 2 from other atoms.", "atoms_tried": 6, "largest_move_of_the_rest_Å": 3.63}]}, "the_modified_layer": {"about": "All in r²SCAN+rVV10, as means over each group. For the surface's own atoms, two numbers are the values before and after the modification. Bonds are judged by distance. A back bond joins two of the starting surface's atoms, other than H and terminal groups, and counts as broken once it's 25% longer or another atom has gone into it. ICOHP (more negative for a stronger covalent bond, and not a bond energy) and the bond order ICOBI come from our DFT code's own, still provisional projection, and compare only between bonds of the same elements. Bader's charges are left out where their basins are in doubt. Löwdin's depend on the projection, and show only trends.", "added_atoms": [{"atoms": "12 F, bonded to 1 Si", "height_over_those_Å": 0.47, "Bader_charge_e": -0.86, "Löwdin_charge_e": -0.47, "F–Si": {"length_Å": 1.57, "ICOHP_eV": -9.15, "ICOBI": 0.68}}], "lowest_and_highest_added_atom_over_the_starting_top_Å": [-3.71, 0.56], "mean_distance_to_the_nearest_like_added_atom_Å": {"F": 2.88}, "the_surface's_atoms": [{"atoms": "8 Si, bonded to 1 F of the added atoms", "rise_Å": 0.32, "Bader_charge_e": [3.36, 3.38], "change_of_Löwdin_charge_e": 0.07, "back_bonds_an_atom": {"before": 3.5, "kept": 2.4, "broken": 0.1, "lost_in_the_exchange": 1.0, "new": {"O": 0.1}}, "kept_back_bonds": {"to": "O", "length_Å": [1.622, 1.608], "ICOHP_eV": [-8.98, -9.13], "ICOBI": [0.756, 0.765]}}, {"atoms": "2 Si, bonded to 2 F of the added atoms", "rise_Å": 0.62, "Bader_charge_e": [3.38, 3.39], "change_of_Löwdin_charge_e": 0.13, "back_bonds_an_atom": {"before": 3.0, "kept": 1.0, "lost_in_the_exchange": 2.0}, "kept_back_bonds": {"to": "O", "length_Å": [1.609, 1.595], "ICOHP_eV": [-9.08, -9.3], "ICOBI": [0.762, 0.781]}}], "broken_back_bonds_in_the_cell": 1}, "levels_eV": {"about": "The edges are the highest filled and lowest empty levels on the mesh, from the vacuum over the top face. The whole slab's are often states of its untreated back, so the upper half's take only levels with a third or more of their weight above about the starting slab's middle, and can jump by 1 eV or more as a level crosses that share. They are a thin slab's, which may be surface states, and aren't the bulk's ionisation energy or electron affinity.", "edges": {"r²SCAN+rVV10": {"before": {"whole_slab": [-9.01, -2.43], "upper_half": [-9.15, -2.43]}, "after": {"whole_slab": [-9.14, -2.48], "upper_half": [-9.39, -2.48]}}, "HSE06": {"before": {"whole_slab": [-9.98, -2.27], "upper_half": [-10.05, -1.92]}, "after": {"whole_slab": [-10.13, -2.35], "upper_half": [-10.31, -1.99]}}}, "rise_of_the_vacuum_level_over_the_held_atoms'_potential": {"r²SCAN+rVV10": 0.11, "RPBE": 0.1, "rev-vdW-DF2": 0.1, "HSE06": 0.11}}, "other_structures": {"others_that_r²SCAN+rVV10_relaxed_to_within_0.01_to_0.2_eV_a_cell": 10, "some_with_other_sites_or_bonds (which needn't be the next lowest)": [{"r²SCAN+rVV10_energy_above_this_one_eV_a_cell": 0.13, "added_atoms": "12 F bonded to 1 Si. Broken bonds of the surface's own: 0."}]}, "structure": {"about": "Relaxed in r²SCAN+rVV10, in Cartesian Å, and without its 36 deepest atoms.", "cell": [[12.048, 0.0, 0.0], [-0.184, 12.041, 0.0], [0.0, 0.0, 30.0]], "added": ["F 7.66 8.05 13.27", "F 6.45 10.89 12.99", "F 4.51 9.31 12.54", "F 3.08 4.95 12.08", "F 7.06 5.40 11.25", "F 4.37 6.83 10.93", "F 8.27 11.65 10.83", "F 4.42 4.07 9.75", "F 10.44 1.69 9.40", "F 0.39 9.19 9.19", "F 11.70 6.12 9.03", "F 4.31 9.06 9.00"], "others": ["F 10.15 7.65 13.47", "F 2.48 7.36 12.57", "Si 9.02 8.11 12.49", "F 10.31 11.98 12.29", "O 9.31 9.61 12.04", "Si 5.59 10.22 11.87", "F 5.76 2.99 11.62", "Si 2.96 6.38 11.45", "Si 9.62 10.99 11.30", "O 8.99 7.12 11.23", "F 6.53 9.32 10.99", "O 4.88 11.33 10.97", "F 9.43 4.58 10.82", "Si 8.43 5.76 10.58", "O 1.90 6.40 10.26", "Si 5.49 2.98 10.09", "O 10.57 10.75 10.04", "O 4.96 1.55 9.62", "Si 4.56 12.00 9.55", "O 6.83 3.29 9.25", "O 3.01 11.80 9.18", "O 8.23 5.94 9.00", "Si 1.21 6.01 8.87", "Si 11.55 10.44 8.82", "O 0.46 11.69 8.55", "O 6.58 7.93 8.49", "O 1.63 4.51 8.47", "O 5.55 11.37 8.42", "O 7.70 0.95 8.24", "O 1.90 1.90 8.17", "Si 2.07 0.29 8.15", "O 8.12 10.45 8.11", "Si 7.49 2.53 7.98", "Si 10.32 2.28 7.95", "Si 7.84 7.08 7.94", "Si 5.16 8.32 7.89", "O 8.97 3.16 7.80", "O 9.11 8.05 7.73", "Si 7.00 11.56 7.72", "O 1.66 7.03 7.70", "O 11.63 3.14 7.61", "Si 1.20 3.23 7.58", "O 10.69 10.10 7.49", "O 4.31 6.99 7.49", "Si 9.19 9.58 7.24", "O 10.24 1.03 6.91", "O 6.53 2.64 6.69", "O 2.31 11.82 6.69", "Si 2.91 7.06 6.67", "O 5.33 9.28 6.56", "O 7.41 6.45 6.53", "O 6.86 11.43 6.10", "O 1.68 3.45 6.04"]}, "run_times": ["r²SCAN+rVV10 relaxation of the starting surface in our DFT code, with other functionals' single points, 2 runs (95 atoms): 427 to 536 s each on 16 vCPUs (AMD EPYC).", "r²SCAN+rVV10 relaxations of a gas in our DFT code, with other functionals' single points, 5 runs (2 to 5 atoms): 69 to 1,851 s each on 8 vCPUs (AMD EPYC).", "relaxations with the treatment undone, on the learned potential PET-MAD-S (1.6): 140 s on 16 vCPUs (AMD EPYC).", "HSE06 single points in our DFT code, from r²SCAN+rVV10's states, 2 runs (95 to 96 atoms): 1,355 to 4,097 s each on 32 vCPUs (AMD EPYC 9755, Intel Xeon).", "basin hopping on the learned potentials PET-MAD-XS and PET-MAD-S (1.6), 3 runs (101 atoms): 2,492 to 3,186 s each on 16 vCPUs (AMD EPYC, Intel Xeon).", "random changes to structures, with no calculation, 2 runs: 6 to 8 s each on 4 vCPUs (AMD EPYC).", "relaxations with a learned potential, and not DFT, 2 runs (101 atoms): 13 to 28 s each on one shared H100.", "r²SCAN+rVV10 relaxations of a coverage's candidates in our DFT code, with other functionals' single points (101 atoms): 7,455 s on 16 vCPUs (Intel Xeon).", "r²SCAN+rVV10 relaxations of the surfaces that products leave behind, in our DFT code, with other functionals' single points (96 atoms): 701 s on 16 vCPUs (AMD EPYC)."]}